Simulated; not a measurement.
{"formula": "La2AgIn", "space_group": "Fm-3m", "property": "a calculation that gave no result", "of": {"calculation": "magnetocrystalline anisotropy", "settings": {"functional": "r2SCAN", "self-consistent": false}}, "method": {"name": "magnetocrystalline anisotropy, for the crystal as relaxed in r²SCAN", "program": "dft"}, "caution": "The crystal's structure or ground state is in some doubt; see the notes after the results.", "structure": {"cell": {"a": 7.815}, "sites": [["La", "8c", 0.25, 0.25, 0.25], ["Ag", "4a", 0, 0, 0], ["In", "4b", 0.5, 0.5, 0.5]], "relaxed_in": "r²SCAN", "starting_structure": "a calculated one from the Materials Project"}, "ground_state": {"method": "r²SCAN", "program": "dft", "energy_above_hull_meV_per_atom": 18, "magnetic_order": "ferromagnetic", "kind_of_order_is_decided_in_this_method": false}, "notes_on_the_results": {"notes": ["No orbital moments are given, since the spins' response to spin–orbit coupling could not be solved. By its cubic symmetry the crystal has no anisotropy of second order.", "The remaining notes are on the crystal's structure and ground state.", "The magnetic order is undecided, since the lowest states are too close to rank with confidence. DFT often gives a metal weak moments that the real one lacks, so this one's may not be real."]}, "run_times": {"this_calculation": ["r²SCAN single point with force-theorem magnetic anisotropy, stopped by an error (4 atoms, 7×7×7 k-mesh, spin-polarised): 11 s on 16 vCPUs (Intel Xeon)."]}}